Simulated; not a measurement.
{"formula": "Cu3CrTe3S", "space_group": "R3m", "property": "Bader charges", "method": {"name": "r²SCAN, with Bader's analysis of the density", "program": "our DFT code", "known_error": "In our tests on over 100 crystals, our DFT code's and VASP's mean charges of an element differed by 0.01 e in the median, and by about 0.3 e at most, in perchlorates, where our DFT code's match a calculation with all the electrons."}, "notes": ["A Bader charge is not an oxidation state: in a salt it's usually smaller, and in an alloy it also counts how the atoms share the space.", "Our own script averages the atoms' charges, and gives any maximum of the density on a bond between two like atoms of a non-metal or metalloid to those atoms.", "Electrons between the atoms, as in an electride, count as an atom's unless the density has a maximum there.", "The values leave out spin–orbit coupling.", "The remaining notes are on the crystal's structure and ground state.", "Without a U, r²SCAN can turn an insulating sulfide or selenide with moments into a metal, as r²SCAN did GaV₄S₈ in our tests, though most such metals had no gap in HSE06 either.", "r²SCAN can give a metal moments that are too large, or that the real one lacks, and can choose the wrong order."], "caution": "The crystal's structure or ground state is in some doubt; see the notes after the results.", "structure": {"cell": {"a": 8.085, "c": 10.224}, "sites": [["Cu", "9b", 0.1588, 0.8412, 0], ["Cr", "3a", 0, 0, 0.1693], ["Te", "9b", 0.1728, 0.8272, 0.2522], ["S", "3a", 0, 0, 0.9521]], "relaxed_in": "r²SCAN", "starting_structure": "a calculated one, made by putting other elements into a structure from the Materials Project or the Crystallography Open Database and relaxing it with the learned potential PET-OMat"}, "values": {"mean_charges_e": {"Cu": 0.29, "Cr": 1.0, "Te": -0.35, "S": -0.8}, "mean_basin_volumes_Å3": {"Cu": 15.4, "Cr": 11.8, "Te": 36.1, "S": 26.6}}, "ground_state": {"method": "r²SCAN", "program": "our DFT code", "energy_above_hull_meV_per_atom": 95, "magnetic_order": "antiferromagnetic"}, "notes_on_the_results": {"notes": ["The remaining notes are on the crystal's structure and ground state.", "In its magnetic order, a distortion strains the crystal by up to 1.7%, which is averaged out in the structure that is given."]}, "run_times": {"this_property": ["Our DFT code, r²SCAN single point with Bader charges (16 atoms, 216 k-points, spin-polarised): 92 s on 16 vCPUs (AMD EPYC)."]}}